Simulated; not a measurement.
{"formula": "YBi3Se6", "space_group": "P2_1/m", "property": "effective masses", "method": {"name": "r²SCAN+rVV10 without spin–orbit coupling or phonons, as the bare bands' conductivity masses, averaged over each edge's carriers at 300 K", "program": "The DFT code and BoltzTraP2 26.3.1"}, "notes": ["A carrier's mass is the harmonic mean over directions.", "The distance to the next band is the least at one k-point, among the states within 0.1 eV of the edge.", "Spin–orbit coupling on its heavy atoms can change the masses markedly.", "Coordinates of k are in the reciprocal axes of the conventional cell.", "The remaining notes are on the crystal's structure and ground state.", "Without spin–orbit coupling, the gap in r²SCAN+rVV10 of a compound of Pb, Bi or Po can be far wider than the real one, as it is in PbTe and Bi₂Te₃.", "With spin–orbit coupling a gap in r²SCAN+rVV10 is usually too narrow, so it needn't be nearer the real one than the gap without."], "caution": "Some of these results are doubtful; see the notes after them.", "structure": {"cell": {"a": 12.107, "b": 4.078, "c": 11.996, "beta": 107.11}, "sites": [["Y", "2e", 0.187, 0.25, 0.0378], ["Bi", "2e", 0.337, 0.25, 0.4323], ["Bi", "2e", 0.5937, 0.25, 0.1497], ["Bi", "2e", 0.9767, 0.25, 0.6933], ["Se", "2e", 0.1198, 0.25, 0.4736], ["Se", "2e", 0.2459, 0.25, 0.8067], ["Se", "2e", 0.5828, 0.25, 0.404], ["Se", "2e", 0.6165, 0.25, 0.9263], ["Se", "2e", 0.7799, 0.25, 0.7656], ["Se", "2e", 0.9641, 0.25, 0.1033]], "relaxed_in": "r²SCAN+rVV10", "starting_structure": "a calculated one from the Alexandria database"}, "values": {"electron_mass_mₑ": 0.61, "electron_masses_by_direction_mₑ": {"at 8° from a": 0.35, "along b": 0.68, "at 8° from the normal to the ab plane": 1.6}, "electron_density_of_states_mass_mₑ": 0.96, "effective_density_of_conduction_states_at_300_K_per_cm3": 2.3e+19, "conduction_bottom_at": "zone-boundary point k = (0.5, 0, 0)", "distance_to_the_next_conduction_band_eV": 0.26, "hole_mass_mₑ": 0.93, "hole_masses_by_direction_mₑ": {"at 3° from c": 0.52, "along b": 1.1, "at 3° from the normal to the bc plane": 2.5}, "hole_density_of_states_mass_mₑ": 1.1, "effective_density_of_valence_states_at_300_K_per_cm3": 2.7e+19, "valence_top_at": "zone-boundary point k = (0, 0, 0.5)", "distance_to_the_next_valence_band_eV": 0.17}, "ground_state": {"method": "r²SCAN+rVV10", "program": "dft", "energy_above_hull_meV_per_atom": 23, "magnetic_order": "none"}, "notes_on_the_results": {"notes": ["The remaining notes are on the crystal's structure and ground state.", "The ground state's band edges weren't searched for again with spin–orbit coupling, so its gap with that may be too wide."], "on_the_method": {"known_error": "Spin–orbit coupling takes much of this crystal's gap, so these masses can be far off, which our tests don't cover."}}, "run_times": {"this_property": ["r²SCAN+rVV10 single point with band energies, 6 runs (20 atoms, 18 k-points): from 15 s (bands at 30 k-points) to 1.7 min (bands at 320 k-points) on 16 vCPUs (AMD EPYC), summing to 6.5 min.", "BoltzTraP2, band interpolation and Boltzmann transport (20 atoms, 6 bands, 733 irreducible k-points): 14 s on 4 vCPUs (AMD EPYC).", "Together these used 1.8 vCPU-hours."]}}